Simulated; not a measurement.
{"formula": "Ag5O2(PO4)2", "space_group": "P-1", "property": "orbital make-up of the electronic states", "method": {"name": "r²SCAN, with Löwdin's projections of the states", "program": "our DFT code", "known_error": "In our tests on 61 crystals, our DFT code and VASP agreed within 0.05 eV on a centre and 1 point on a share nine times in ten, but another choice of orbitals often changes a share by 10 to 60% of itself, and typically moves a centre by 0.1 eV, or by 0.3 for an early metal's d and 0.7 for a metal's p."}, "notes": ["Our DFT code projects the states on free atoms' orbitals, made orthogonal by Löwdin's method, and our own script averages over energy, so counts and shares are approximate.", "A shell's centre is the mean energy of the middle 80% of its filled states, over all its element's atoms, and its marks are the means around their 10% and 90% points. Its count includes its share of the bonds, so a formally empty shell has one too.", "What a shell has below the lowest energy that is counted, as in the 2s bands of N, O and F, is left out, so its count can be short.", "Energies are from the valence-band top, and states are counted down to −12 eV. A shell may have gaps between its marks, so its centre is a mean and needn't be a level. Weight in a distant band can pull a mark far out, and the centre too.", "The shares of the highest filled and the lowest empty state are means over any states that are degenerate with them. Those within 0.3 eV can differ, since a flatter band nearby can outweigh that state.", "The rest of the states lies in shells that aren't named, such as most elements' outer s, or in no orbital, as between the atoms. Most metals' empty p shells aren't projected on, so their neighbours' counts and shares take in part of that weight.", "The remaining notes are on the crystal's structure and ground state.", "r²SCAN can choose the wrong magnetic order, or give one to a crystal that really has none."], "caution": "The crystal's structure or ground state is in some doubt; see the notes after the results.", "structure": {"cell": {"a": 5.294, "b": 5.854, "c": 7.965, "alpha": 98.49, "beta": 92.67, "gamma": 109.11}, "sites": [["Ag", "1a", 0, 0, 0], ["Ag", "2i", 0.0999, 0.2851, 0.6131], ["Ag", "2i", 0.3076, 0.6727, 0.0314], ["P", "2i", 0.4573, 0.1573, 0.2974], ["O", "2i", 0.0353, 0.4168, 0.8522], ["O", "2i", 0.1936, 0.0769, 0.3848], ["O", "2i", 0.323, 0.6469, 0.5797], ["O", "2i", 0.3858, 0.2602, 0.1359], ["O", "2i", 0.4525, 0.0636, 0.7651]], "relaxed_in": "r²SCAN", "starting_structure": "a calculated one from the Open Quantum Materials Database"}, "values": {"filled_shells": {"Ag 4d": {"electrons_per_atom": 9.4, "centre_eV": -3.33, "lower_mark_eV": -5.9, "upper_mark_eV": -1.4}, "P 3p": {"electrons_per_atom": 1.1, "centre_eV": -6.16, "lower_mark_eV": -7.3, "upper_mark_eV": -2.9}, "O 2p": {"electrons_per_atom": 5.0, "centre_eV": -3.99, "lower_mark_eV": -7.3, "upper_mark_eV": -1.3}}, "shares_within_0.3_eV_of_the_valence_band_top_percent": {"O 2p": 51, "Ag 4d": 43, "P 3p": 1, "the rest": 5}, "shares_within_0.3_eV_of_the_conduction_band_bottom_percent": {"Ag 4d": 49, "O 2p": 43, "P 3p": 1, "the rest": 7}, "shares_of_the_highest_filled_state_percent": {"O 2p": 53, "Ag 4d": 42, "P 3p": 1, "the rest": 4}, "shares_of_the_lowest_empty_state_percent": {"Ag 4d": 52, "O 2p": 38, "P 3p": 1, "the rest": 9}}, "ground_state": {"method": "r²SCAN", "program": "our DFT code", "energy_above_hull_meV_per_atom": 42, "magnetic_order": "antiferromagnetic"}, "notes_on_the_results": {"notes": ["The remaining notes are on the crystal's structure and ground state.", "In r²SCAN, a gap as narrow as this crystal's is often half the real one, or less."]}, "run_times": {"this_property": ["Our DFT code, r²SCAN single point with density of states (34 atoms, 60 k-points, 420-point k-mesh for the density of states, spin-polarised): 18 min on 16 vCPUs (AMD EPYC)."]}}